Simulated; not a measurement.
{"series": "Core levels after adsorption of compounds of B on bare cubic TaN(100), distorted", "what_changes": "the ligands", "about": "These values are gathered from the members' own records, and the series may have further members that aren't given here. A pair of members is compared in the methods that have both. The methods disagree on it if two put it in opposite orders, each by more than any stated margin, and it's otherwise too close to tell if one is within that margin. Signs are counted likewise. A percentage is null where the mean size is within the margin. Agreement between methods doesn't show that they're right.", "quantities": [{"quantity": "B 1s binding energy from the Fermi level, in eV", "methods_and_checks": ["Plane-wave PAW DFT in VASP 6.6.1, as the difference of total energies with and without a core hole, corrected on a surface for the hole's periodic images. Each functional takes the same structure, which r²SCAN+rVV10 in our DFT code relaxed, mostly from a learned potential's proposal. Each element's binding energies are tied to one measured line, so the functionals' agreement on their size shows little, and it's their changes between members that test them. The runs have a frozen core, and on our test molecules r²SCAN's 2p shifts of Al, Si, P and S were on average 6 to 7% larger than all-electron PySCF's, by up to 0.6 eV, and some metals' were off by as large a share or more. A small shift whose initial- and final-state parts nearly cancel can be off by a larger one. A member with unlike atoms of an element gives the sort that its note names. Unless the quantity names an element, that atom can be of another element from one member to the next, as the one that binds comes first. Outside metals each face has its own zero, its vacuum level, so a change of binding energy between faces includes that of their potentials, and spectra wouldn't show it as it stands. Members can differ in their site and coverage, and their own records have the known errors."], "members": [{"member": "BF3", "note": "1s of B in BF3, bonded to 3 F, and to N of the surface; its own record has a doubt; its sort is unchecked against measurements. Here the slab is probably too thin or too distorted, so Ta's lines may be off by 0.8 eV, which can be most of a shift, and others are less sure.", "r²SCAN": 194.34, "RPBE": 194.41, "PBEsol": 194.21}, {"member": "BCl3", "note": "1s of B in BCl3, bonded to 3 Cl, and to N of the surface; its own record has a doubt; its sort is unchecked against measurements. Here the slab is probably too thin or too distorted, so Ta's lines may be off by 0.8 eV, which can be most of a shift, and others are less sure.", "r²SCAN": 193.0, "RPBE": 193.12, "PBEsol": 192.99}], "agreement": {"margin": 0.1, "all methods": {"on_each_member's_sign": {"agree": 2, "disagree": 0}, "on_each_pair's_order": {"agree": 1, "disagree": 0}}, "RPBE against r²SCAN": {"on_each_member's_sign": {"agree": 2, "disagree": 0}, "on_each_pair's_order": {"agree": 1, "disagree": 0}, "mean_difference": 0.095, "mean_absolute_difference_as_percent_of_the_mean_size": 0.0, "mean_absolute_difference_in_changes_between_members_as_percent_of_their_mean_size": 3.7}, "PBEsol against r²SCAN": {"on_each_member's_sign": {"agree": 2, "disagree": 0}, "on_each_pair's_order": {"agree": 1, "disagree": 0}, "mean_difference": -0.07, "mean_absolute_difference_as_percent_of_the_mean_size": 0.0, "mean_absolute_difference_in_changes_between_members_as_percent_of_their_mean_size": 9.0}}}, {"quantity": "shift of the named atom's line from the free molecule's, in eV", "methods_and_checks": ["Plane-wave PAW DFT in VASP 6.6.1, as the difference of total energies with and without a core hole, corrected on a surface for the hole's periodic images. Each functional takes the same structure, which r²SCAN+rVV10 in our DFT code relaxed, mostly from a learned potential's proposal. Each element's binding energies are tied to one measured line, so the functionals' agreement on their size shows little, and it's their changes between members that test them. The runs have a frozen core, and on our test molecules r²SCAN's 2p shifts of Al, Si, P and S were on average 6 to 7% larger than all-electron PySCF's, by up to 0.6 eV, and some metals' were off by as large a share or more. A small shift whose initial- and final-state parts nearly cancel can be off by a larger one. A member with unlike atoms of an element gives the sort that its note names. Unless the quantity names an element, that atom can be of another element from one member to the next, as the one that binds comes first. Outside metals each face has its own zero, its vacuum level, so a change of binding energy between faces includes that of their potentials, and spectra wouldn't show it as it stands. Members can differ in their site and coverage, and their own records have the known errors."], "members": [{"member": "BF3", "note": "1s of B in BF3, bonded to 3 F, and to N of the surface; counted from free BF3's B bonded to 3 F; its own record has a doubt; its sort is unchecked against measurements. Here the slab is probably too thin or too distorted, so Ta's lines may be off by 0.8 eV, which can be most of a shift, and others are less sure.", "r²SCAN": -5.3, "RPBE": -5.18, "PBEsol": -5.05}, {"member": "BCl3", "note": "1s of B in BCl3, bonded to 3 Cl, and to N of the surface; counted from free BCl3's B bonded to 3 Cl; its own record has a doubt; its sort is unchecked against measurements. Here the slab is probably too thin or too distorted, so Ta's lines may be off by 0.8 eV, which can be most of a shift, and others are less sure.", "r²SCAN": -3.7, "RPBE": -3.68, "PBEsol": -3.5}], "agreement": {"margin": 0.1, "all methods": {"on_each_member's_sign": {"agree": 2, "disagree": 0}, "on_each_pair's_order": {"agree": 1, "disagree": 0}}, "RPBE against r²SCAN": {"on_each_member's_sign": {"agree": 2, "disagree": 0}, "on_each_pair's_order": {"agree": 1, "disagree": 0}, "mean_difference": 0.07, "mean_absolute_difference_as_percent_of_the_mean_size": 1.6, "mean_absolute_difference_in_changes_between_members_as_percent_of_their_mean_size": 6.3}, "PBEsol against r²SCAN": {"on_each_member's_sign": {"agree": 2, "disagree": 0}, "on_each_pair's_order": {"agree": 1, "disagree": 0}, "mean_difference": 0.225, "mean_absolute_difference_as_percent_of_the_mean_size": 5.0, "mean_absolute_difference_in_changes_between_members_as_percent_of_their_mean_size": 3.1}}}, {"quantity": "shift from the substrate's own line, of a surface atom that the species has changed, in eV", "methods_and_checks": ["Plane-wave PAW DFT in VASP 6.6.1, as the difference of total energies with and without a core hole, corrected on a surface for the hole's periodic images. Each functional takes the same structure, which r²SCAN+rVV10 in our DFT code relaxed, mostly from a learned potential's proposal. Each element's binding energies are tied to one measured line, so the functionals' agreement on their size shows little, and it's their changes between members that test them. The runs have a frozen core, and on our test molecules r²SCAN's 2p shifts of Al, Si, P and S were on average 6 to 7% larger than all-electron PySCF's, by up to 0.6 eV, and some metals' were off by as large a share or more. A small shift whose initial- and final-state parts nearly cancel can be off by a larger one. A member with unlike atoms of an element gives the sort that its note names. Unless the quantity names an element, that atom can be of another element from one member to the next, as the one that binds comes first. Outside metals each face has its own zero, its vacuum level, so a change of binding energy between faces includes that of their potentials, and spectra wouldn't show it as it stands. Members can differ in their site and coverage, and their own records have the known errors."], "members": [{"member": "BF3", "note": "4f7/2 of surface Ta bonded to 5 N, and to F of the species; its own record has a doubt; its sort is unchecked against measurements. Here the slab is probably too thin or too distorted, so Ta's lines may be off by 0.8 eV, which can be most of a shift, and others are less sure.", "r²SCAN": -0.07, "RPBE": -0.09, "PBEsol": -0.09}, {"member": "BCl3", "note": "4f7/2 of surface Ta bonded to 5 N, and to Cl of the species; its own record has a doubt; its sort is unchecked against measurements. Here the slab is probably too thin or too distorted, so Ta's lines may be off by 0.8 eV, which can be most of a shift, and others are less sure.", "r²SCAN": -0.15, "RPBE": -0.18, "PBEsol": -0.18}], "agreement": {"margin": 0.1, "all methods": {"on_each_member's_sign": {"agree": 1, "disagree": 0, "too_close_to_tell": 1}, "on_each_pair's_order": {"agree": 0, "disagree": 0, "too_close_to_tell": 1}}, "RPBE against r²SCAN": {"on_each_member's_sign": {"agree": 1, "disagree": 0, "too_close_to_tell": 1}, "on_each_pair's_order": {"agree": 0, "disagree": 0, "too_close_to_tell": 1}, "mean_difference": -0.025, "mean_absolute_difference_as_percent_of_the_mean_size": 22.7, "mean_absolute_difference_in_changes_between_members_as_percent_of_their_mean_size": null}, "PBEsol against r²SCAN": {"on_each_member's_sign": {"agree": 1, "disagree": 0, "too_close_to_tell": 1}, "on_each_pair's_order": {"agree": 0, "disagree": 0, "too_close_to_tell": 1}, "mean_difference": -0.025, "mean_absolute_difference_as_percent_of_the_mean_size": 22.7, "mean_absolute_difference_in_changes_between_members_as_percent_of_their_mean_size": null}}}]}